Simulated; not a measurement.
{"material": "Hf0.5Zr0.5O2 with Sr on 6.25% of the cation sites and compensating vacancies on 3.12% of the O sites, as a (111) film at 0% biaxial strain", "series": ["Hf0.5Zr0.5O2 with n Sr on cation sites and n anion vacancies, in a cell of 32 formula units, as a (111) film at 0% strain: the number n changes", "Fluorite oxides with 2 Sr on cation sites and 2 anion vacancies, in a cell of 32 formula units, as a (111) film at 0% strain: the host changes", "Hf0.5Zr0.5O2 with 2 X on cation sites and 2 anion vacancies, in a cell of 32 formula units, as a (111) film at 0% strain: the element X changes", "Hf0.5Zr0.5O2 with 2 Sr on cation sites and 2 anion vacancies, in a cell of 32 formula units, as a (111) film: the strain changes"], "method": "Plane-wave PAW DFT in our DFT code, with static nuclei, in a neutral periodic cell of 32 formula units, Hf15Zr15Sr2O62. Structures were searched with the learned potential PET-MAD, which also proposed the steps, and relaxed on r²SCAN+rVV10's forces at the k-point (¼, ¼, ¼). Values in r²SCAN, PBEsol and LDA are each relaxed again in that functional, on its own lattice, and HSE06's are single points on the r²SCAN+rVV10 structures. Energies, gaps and charges are taken on four k-points that include Γ, after a search for lower electronic states, which also tries spin in the main method, and in the others if the gap is narrow. A gap is between the last filled and the first empty level there, a defect's included. The smooth cutoff is centred at 570 eV, or 510 eV in HSE06. The film is a bulk cell with no surfaces, whose plane is held at this strain from the same composition's stress-free polar phase (positive is tensile). It can stretch and shear out of that plane. The polar phase's long axis is a, its polar and spacer layers alternate along b, and its polar axis is c. Space groups are those of the pure oxides. The starting state was tested for a plateau by relaxing its atoms further, towards 0.001 eV/Å, and then its cell if they moved, and any fall of over 0.5 meV per formula unit was kept. The reversed states and any minimum on a route weren't tested so. The cations are in one fixed quasi-random arrangement. Coordinations are Hoppe's effective ones, with their weighted bond lengths. The dopants' and vacancies' sites aren't searched again in the reversed state, so it can differ in energy. Uniform reversal is a climbing elastic band on which the rows of anions along c are held in step, as is the ions' net shift along a and b. The atoms are otherwise free. A barrier is its top over the starting state. That top wasn't tested for a second unstable direction, so a lower way may lie beside it. The polarisation is half the charge that a reversal moves along c, by Berry phases. Those phases, and the images' and the reversed state's energies, are at (¼, ¼, ¼). The steepest slope is the field along c at which the band's own path would run downhill throughout. Nothing is relaxed in a field, so it only estimates the intrinsic coercive field. Real films switch by nuclei and moving walls, at lower fields. The free path holds no atoms, and its barrier depends on the cell's size. It was searched with PET-MAD, on which its way between the saddles rests. The other methods have only the saddle that is highest in the main one.", "known_errors": ["The checks against measurements give mean differences, for r²SCAN+rVV10 unless another method is named. Our marks were set beforehand. A value's is in brackets, and changes between compositions or stresses have to be within 50% of their size, with 80% going the right way.", "The polarisation by the tetragonal route, against spontaneous ones inferred from Y-doped HfO2 films: 12% off on 3 values (mark 20%). This met our marks.", "That polarisation, against √3 times the remanent one of (111) HfO2 films with Ce, Y or Zr: 2.1 times as large on 5 values (mark 20%); the changes are 46% off; 2 of 2 go the right way. This missed our marks. A remanent value counts only the part of a film that is polar and switches.", "The steepest slope of a uniform reversal's energy against its polarisation, on the route where it's least, against the coercive fields along c of (111) HfO2 films with Ce, Y or Zr: 7.7 times as large on 5 values (mark 50%). This missed our marks. Films switch by nuclei and moving walls.", "Barriers have no measured values. Other dopants weren't checked, nor the effects of vacancies or strain.", "VASP's r²SCAN+rVV10 differs by 4% on 22 barriers (of 74 meV per formula unit on average).", "In undoped crystals, on 24 barriers (of 106 meV per formula unit on average), the differences from the RPA are 5% for r²SCAN+rVV10, 7% for r²SCAN, 5% for PBEsol, 9% for LDA and 12% for HSE06.", "The free path is searched twice, the second time harder, and the lower sound one is kept. ", "Our DFT code warns that the Berry phases' mesh is coarse, but 2×2×4 k-points changed 15 polarisations by 0.3% at most.", "Another quasi-random arrangement of the dopants changed 48 uniform barriers by 11% on average, and 37 meV per formula unit at most."], "doubts": ["Some of these results are doubtful; see the notes after them."], "starting_state": {"r²SCAN+rVV10": {"a_b_c_A": [5.272, 5.046, 5.113], "volume_per_cation_site_A3": 34.01, "by_element": {"Sr": {"coordination": 6.2, "bond_A": 2.453, "bader_charge_e": 1.6}, "Hf": {"coordination": 6.6, "bond_A": 2.126, "bader_charge_e": 2.72}, "Zr": {"coordination": 6.4, "bond_A": 2.138, "bader_charge_e": 2.68}, "O": {"coordination": 3.3, "bond_A": 2.134, "bader_charge_e": -1.36}}, "mean_anion_shifts_from_fluorite_A": {"tetragonal_along_a": 0.344, "polar_along_c": 0.277, "antipolar_along_c": 0.276}, "mean_stress_in_the_plane_GPa": 0.0}, "gap_eV": {"r²SCAN+rVV10": 4.02, "HSE06": 5.12}}, "uniform_reversal": {"by the tetragonal structure": {"motion": "The threefold oxygens go back through their fluorite sites, and the same layers end polar.", "no_band_to_a_reversed_state": "In r²SCAN+rVV10 the reversed state relaxed to a structure nearer to the tetragonal phase. It ended 0.39 Å rms from the pure tetragonal phase, with 4 atoms over 0.7 Å from its sites, and 24% of the way to the antipolar phase.", "r²SCAN+rVV10": {"tetragonal_minimum": "a distorted one, in which only 36% of the Hf and Zr that could have eight bonds keep them", "anions'_mean_travel_against_the_cations_A": 0.254, "effective_charge_of_an_anion_over_that_travel_e": -2.0, "images": {"charge_switched_uC_per_cm2": [0.0, 6.6, 14.1, 19.9, 29.5, 38.7, 46.4], "energy_meV_per_formula_unit": [0.0, 9.0, 26.1, 36.2, 29.9, 13.2, 3.1], "largest_force_left_eV_per_A": 0.05}}, "top": {"r²SCAN+rVV10": {"a_b_c_A": [5.219, 5.078, 5.112], "angles_deg": [89.6, 90.6, 90.3], "volume_per_cation_site_A3": 33.87, "by_element": {"Sr": {"coordination": 7.2, "bond_A": 2.475, "bader_charge_e": 1.59}, "Hf": {"coordination": 6.4, "bond_A": 2.114, "bader_charge_e": 2.72}, "Zr": {"coordination": 6.5, "bond_A": 2.143, "bader_charge_e": 2.69}, "O": {"coordination": 3.3, "bond_A": 2.132, "bader_charge_e": -1.36}}, "mean_anion_shifts_from_fluorite_A": {"tetragonal_along_a": 0.278, "polar_along_c": 0.16, "antipolar_along_c": 0.151}, "mean_stress_in_the_plane_GPa": -1.5}, "gap_eV": {"r²SCAN+rVV10": 4.34, "HSE06": 5.47}}}, "with the layers changing roles": {"motion": "The spacer layers turn polar as the polar ones turn into spacers. Halfway is the Pbcn structure, or the tetragonal one where the antipolar shift vanishes.", "barrier_meV_per_formula_unit": {"r²SCAN+rVV10": 59.5, "r²SCAN": 56.0, "PBEsol": 53.9, "HSE06": 53.3}, "polarisation_uC_per_cm2": {"r²SCAN+rVV10": 43.4, "r²SCAN": 41.3, "PBEsol": 39.5}, "steepest_slope_as_a_field_there_and_back_MV_per_cm": {"r²SCAN+rVV10": [6.1, 2.2], "r²SCAN": [5.8, 2.1], "PBEsol": [5.9, 2.1]}, "reversed_state's_energy_meV_per_formula_unit": {"r²SCAN+rVV10": 55.3, "r²SCAN": 51.4, "PBEsol": 51.8}, "antipolar_shift_near_halfway_A": {"r²SCAN+rVV10": 0.06, "r²SCAN": 0.07, "PBEsol": 0.07}, "r²SCAN+rVV10": {"polarisation_normal_to_the_film_uC_per_cm2": 25.2, "anions'_mean_travel_against_the_cations_A": 0.482, "effective_charge_of_an_anion_over_that_travel_e": -1.97, "images": {"charge_switched_uC_per_cm2": [0.0, 2.4, 4.1, 6.8, 10.4, 15.6, 22.5, 31.3, 44.1, 58.7, 70.8, 76.9, 86.9], "energy_meV_per_formula_unit": [0.0, 1.0, 3.2, 6.6, 10.6, 16.8, 24.7, 32.4, 40.2, 53.7, 59.5, 57.3, 55.3], "largest_force_left_eV_per_A": 0.05}}, "top": {"r²SCAN+rVV10": {"a_b_c_A": [5.24, 5.086, 5.116], "angles_deg": [89.5, 90.4, 89.9], "volume_per_cation_site_A3": 34.09, "by_element": {"Sr": {"coordination": 6.9, "bond_A": 2.457, "bader_charge_e": 1.6}, "Hf": {"coordination": 6.4, "bond_A": 2.117, "bader_charge_e": 2.72}, "Zr": {"coordination": 6.3, "bond_A": 2.132, "bader_charge_e": 2.68}, "O": {"coordination": 3.2, "bond_A": 2.132, "bader_charge_e": -1.36}}, "mean_anion_shifts_from_fluorite_A": {"tetragonal_along_a": 0.302, "polar_along_c": -0.108, "antipolar_along_c": 0.165}, "mean_stress_in_the_plane_GPa": -1.4}, "gap_eV": {"r²SCAN+rVV10": 4.21, "HSE06": 5.34}}}, "across the cation planes": {"motion": "The threefold oxygens go on through a plane of cations, by the Pbcm structure. That moves charge the opposite way to the other two routes.", "barrier_meV_per_formula_unit": {"r²SCAN+rVV10": 132.8, "r²SCAN": 141.1, "PBEsol": 133.1, "LDA": 134.2, "HSE06": 153.6}, "polarisation_uC_per_cm2": {"r²SCAN+rVV10": 62.2, "r²SCAN": 63.6, "PBEsol": 62.6, "LDA": 62.5}, "steepest_slope_as_a_field_there_and_back_MV_per_cm": {"r²SCAN+rVV10": [17.8, 17.0], "r²SCAN": [18.1, 17.5], "PBEsol": [17.9, 17.4], "LDA": [18.8, 17.8]}, "reversed_state's_energy_meV_per_formula_unit": {"r²SCAN+rVV10": 0.6, "r²SCAN": 0.7, "PBEsol": 0.6, "LDA": 0.4}, "r²SCAN+rVV10": {"polarisation_normal_to_the_film_uC_per_cm2": 36.1, "anions'_mean_travel_against_the_cations_A": 0.678, "effective_charge_of_an_anion_over_that_travel_e": -2.01, "images": {"charge_switched_uC_per_cm2": [0.0, 6.8, 16.5, 28.5, 43.3, 60.1, 78.4, 94.6, 107.3, 117.3, 124.5], "energy_meV_per_formula_unit": [0.0, 7.0, 37.6, 81.1, 118.4, 132.7, 118.2, 83.3, 41.3, 8.8, 0.6], "largest_force_left_eV_per_A": 0.05}}, "top": {"r²SCAN+rVV10": {"a_b_c_A": [5.308, 4.999, 5.074], "angles_deg": [91.0, 90.0, 90.1], "volume_per_cation_site_A3": 33.65, "by_element": {"Sr": {"coordination": 6.4, "bond_A": 2.491, "bader_charge_e": 1.6}, "Hf": {"coordination": 6.1, "bond_A": 2.114, "bader_charge_e": 2.71}, "Zr": {"coordination": 6.0, "bond_A": 2.124, "bader_charge_e": 2.66}, "O": {"coordination": 3.0, "bond_A": 2.114, "bader_charge_e": -1.35}}, "mean_anion_shifts_from_fluorite_A": {"tetragonal_along_a": 0.338, "polar_along_c": 0.6, "antipolar_along_c": 0.598}, "mean_stress_in_the_plane_GPa": 1.4}, "gap_eV": {"r²SCAN+rVV10": 3.93, "HSE06": 4.98}}}}, "easiest_uniform_route": {"r²SCAN+rVV10": "with the layers changing roles", "r²SCAN": "with the layers changing roles", "PBEsol": "with the layers changing roles", "HSE06": "with the layers changing roles"}, "lowest_free_path_found": {"search": "PET-MAD relaxed 8 paths, towards 2 reversed states. The one that was kept, by its r²SCAN+rVV10 top, began as the route across the cation planes, taken by single rows of oxygen. It has 6 high summits in PET-MAD, of which r²SCAN+rVV10 refined 1.", "barrier_meV_per_formula_unit": {"r²SCAN+rVV10": 24.1, "r²SCAN": 29.4, "PBEsol": 26.4, "LDA": 24.5, "HSE06": 34.5}, "PET-MAD": {"deepest_well_on_the_way_under_both_polar_states_meV_per_formula_unit": 20}, "r²SCAN+rVV10": {"barrier_eV_per_cell": 0.77, "barrier_over_the_lowest_uniform_one": 0.41, "rows_of_oxygen_at_the_top": {"under a fifth of the way": 2, "on their way": 2, "over four fifths of the way": 4}}, "top": {"r²SCAN+rVV10": {"a_b_c_A": [5.269, 5.018, 5.118], "angles_deg": [90.2, 90.0, 90.4], "volume_per_cation_site_A3": 33.84, "by_element": {"Sr": {"coordination": 6.1, "bond_A": 2.469, "bader_charge_e": 1.6}, "Hf": {"coordination": 6.5, "bond_A": 2.123, "bader_charge_e": 2.71}, "Zr": {"coordination": 6.5, "bond_A": 2.145, "bader_charge_e": 2.68}, "O": {"coordination": 3.2, "bond_A": 2.135, "bader_charge_e": -1.36}}, "mean_anion_shifts_from_fluorite_A": {"tetragonal_along_a": 0.337, "polar_along_c": 0.739, "antipolar_along_c": 0.735}, "mean_stress_in_the_plane_GPa": 1.6}, "gap_eV": {"r²SCAN+rVV10": 4.21, "HSE06": 5.33}}}, "changes": {"from": "Hf0.5Zr0.5O2 with Sr on 6.25% of the cation sites and compensating vacancies on 3.12% of the O sites, stress-free", "the barrier to uniform reversal with the layers changing roles, in meV per formula unit": {"r²SCAN+rVV10": 2.4, "r²SCAN": 1.9, "PBEsol": 0.4, "HSE06": 2.2, "methods_agree_on_the_sign": "too close to tell among these, but there is no value in LDA", "note": "The other case's record lists a doubt on this."}, "the barrier to uniform reversal across the cation planes, in meV per formula unit": {"r²SCAN+rVV10": 2.3, "r²SCAN": 1.7, "PBEsol": 2.0, "LDA": 3.6, "HSE06": 0.0, "methods_agree_on_the_sign": "too close to tell"}, "the barrier on the lowest free path found, in meV per formula unit": {"r²SCAN+rVV10": 1.5, "r²SCAN": 1.4, "PBEsol": 1.3, "LDA": 1.4, "HSE06": 0.1, "methods_agree_on_the_sign": "too close to tell"}, "the polarisation that reverses across the cation planes, in μC/cm²": {"r²SCAN+rVV10": -0.2, "r²SCAN": 0.1, "PBEsol": 0.1, "LDA": 0.0, "methods_agree_on_the_sign": "too close to tell"}}, "r²SCAN+rVV10_structure_at_the_top_with_the_layers_changing_roles": {"cell_A": [[10.48, 0.081, 0.005], [-0.069, 10.172, 0.005], [-0.069, 0.081, 10.231]], "fractional_positions": {"Sr": "0.9901 0.9810 0.0126; 0.2538 0.4918 0.2642", "Hf": "0.0108 0.9996 0.5302; 0.9942 0.2680 0.7805; 0.0195 0.4868 0.5186; 0.9843 0.7601 0.2859; 0.2635 0.2619 0.5281; 0.2626 0.7595 0.5231; 0.4869 0.2461 0.2833; 0.4916 0.2643 0.7842; 0.5043 0.5246 0.0139; 0.5110 0.4939 0.5291; 0.4878 0.7685 0.2853; 0.7564 0.0187 0.7586; 0.7572 0.2465 0.0179; 0.7635 0.2686 0.5313; 0.7591 0.7473 0.0346", "Zr": "0.9767 0.2532 0.2758; 0.0109 0.5029 0.0275; 0.0142 0.7307 0.7448; 0.2268 0.9956 0.2810; 0.2456 0.9942 0.7686; 0.2319 0.2236 0.0049; 0.2458 0.4946 0.7863; 0.2653 0.7644 0.0343; 0.4976 0.0205 0.0317; 0.5109 0.0007 0.5327; 0.4944 0.7509 0.7644; 0.7399 0.0094 0.2695; 0.7286 0.5020 0.2814; 0.7504 0.5096 0.7834; 0.7607 0.7619 0.5274", "O": "0.1500 0.1051 0.1308; 0.0658 0.1007 0.3683; 0.1730 0.1047 0.6121; 0.1118 0.1243 0.8659; 0.0891 0.3557 0.1427; 0.1280 0.3506 0.4116; 0.1185 0.3679 0.6553; 0.1381 0.3663 0.9002; 0.1712 0.6008 0.0811; 0.0765 0.6123 0.3788; 0.1608 0.6207 0.6308; 0.0837 0.5901 0.8562; 0.1195 0.8419 0.1622; 0.1346 0.8677 0.4080; 0.1159 0.8722 0.6465; 0.1546 0.8548 0.8859; 0.3956 0.1739 0.1175; 0.3216 0.1553 0.3643; 0.4198 0.1496 0.6277; 0.3554 0.1277 0.8756; 0.3988 0.3775 0.4148; 0.3638 0.3885 0.6594; 0.3862 0.3815 0.9148; 0.4156 0.6592 0.1299; 0.3393 0.6680 0.3773; 0.4113 0.6392 0.6254; 0.3564 0.6341 0.8821; 0.3581 0.9100 0.1509; 0.3875 0.9026 0.4043; 0.3655 0.8834 0.6507; 0.4217 0.8810 0.9024; 0.6357 0.1444 0.1407; 0.5765 0.0986 0.3729; 0.6637 0.1212 0.6162; 0.6057 0.1290 0.8824; 0.5220 0.4046 0.1680; 0.6402 0.3628 0.4029; 0.6142 0.3726 0.6582; 0.6393 0.3905 0.9103; 0.6589 0.6081 0.1249; 0.5754 0.6090 0.3770; 0.6600 0.6194 0.6326; 0.6114 0.6468 0.8867; 0.6016 0.8809 0.1397; 0.6385 0.8648 0.4002; 0.6178 0.8796 0.6626; 0.7473 0.9028 0.9131; 0.8778 0.1356 0.1407; 0.8221 0.1511 0.3839; 0.9145 0.1441 0.6327; 0.8552 0.1474 0.8748; 0.8231 0.3812 0.1510; 0.8859 0.3952 0.4011; 0.8659 0.3918 0.6558; 0.8890 0.3898 0.9023; 0.9157 0.6426 0.1281; 0.8194 0.6549 0.3682; 0.9112 0.6382 0.6087; 0.8546 0.6601 0.8739; 0.8462 0.8710 0.1667; 0.8882 0.8922 0.4116; 0.8723 0.8855 0.6655"}}, "notes_on_the_results": {"doubts": ["In LDA, the reversed state of the route with the layers changing roles relaxed to a structure nearer to the tetragonal phase. It ended 0.39 Å rms from the pure tetragonal phase, with 4 atoms over 0.7 Å from its sites, and 24% of the way to the antipolar phase."]}, "run_times": ["tighter r²SCAN+rVV10 relaxations of the phases in our DFT code, 7 runs (94 atoms): 59 to 80 s each on 8 vCPUs (AMD EPYC, AMD EPYC 9755, Intel Xeon).", "one route's r²SCAN+rVV10 relaxations and elastic bands in our DFT code, with starts and steps from PET-MAD, 3 runs (94 atoms): 654 to 1,173 s each on 8 vCPUs (AMD EPYC 9755).", "a search for paths with PET-MAD, and its r²SCAN+rVV10 saddles in our DFT code, 2 runs (94 atoms): 909 to 1,522 s each on 16 vCPUs (AMD EPYC 9755).", "r²SCAN+rVV10 single points in our DFT code, with a search for lower electronic states and Bader charges (94 atoms): 1,687 s on 8 vCPUs (Intel Xeon).", "the phases, bands and saddle relaxed again in r²SCAN, in our DFT code, with steps from PET-MAD, 2 runs (94 atoms): 137 to 1,551 s each on 8 vCPUs (AMD EPYC 9755).", "tighter r²SCAN relaxations of the phases in our DFT code, 2 runs (94 atoms): 81 to 431 s each on 8 vCPUs (AMD EPYC 9755).", "r²SCAN single points in our DFT code, with a search for lower electronic states (94 atoms): 982 s on 8 vCPUs (AMD EPYC 9755).", "the phases, bands and saddle relaxed again in PBEsol, in our DFT code, with steps from PET-MAD, 2 runs (94 atoms): 148 to 1,310 s each on 8 vCPUs (AMD EPYC 9755).", "tighter PBEsol relaxations of the phases in our DFT code, 2 runs (94 atoms): 45 to 302 s each on 8 vCPUs (AMD EPYC 9755).", "PBEsol single points in our DFT code, with a search for lower electronic states (94 atoms): 185 s on 8 vCPUs (AMD EPYC 9755).", "the phases, bands and saddle relaxed again in LDA, in our DFT code, with steps from PET-MAD, 2 runs (94 atoms): 162 to 920 s each on 8 vCPUs (AMD EPYC 9755).", "tighter LDA relaxations of the phases in our DFT code, 2 runs (94 atoms): 60 to 258 s each on 8 vCPUs (AMD EPYC 9755).", "LDA single points in our DFT code, with a search for lower electronic states (94 atoms): 189 s on 8 vCPUs (AMD EPYC 9755).", "HSE06 single points in our DFT code, with a search for lower electronic states, 3 runs (94 atoms): 14 to 78 s each on one H100.", "r²SCAN+rVV10 single points in our DFT code, with a search for lower electronic states and Berry phases (94 atoms): 2,172 s on 8 vCPUs (AMD EPYC 9755).", "r²SCAN single points in our DFT code, with a search for lower electronic states and Berry phases (94 atoms): 1,840 s on 8 vCPUs (AMD EPYC 9755).", "PBEsol single points in our DFT code, with a search for lower electronic states and Berry phases (94 atoms): 357 s on 8 vCPUs (AMD EPYC 9755).", "LDA single points in our DFT code, with a search for lower electronic states and Berry phases (94 atoms): 158 s on 8 vCPUs (AMD EPYC 9755)."]}